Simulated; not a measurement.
{"formula": "CdAl4O7", "space_group": "C2/c", "property": "elastic stiffness", "method": {"name": "r²SCAN, from the stresses under strains of about 1% with the atoms relaxed, at 0 K", "program": "dft", "known_error": "In our tests of r²SCAN on semiconductors and insulators without moments, the bulk modulus was typically 6% from the measured one (167 crystals), and the shear modulus 4%, mostly too high (57)."}, "notes": ["The constants are the independent ones, in Voigt's notation, with x along a and y in the plane of a and b.", "The first three moduli are a polycrystal's, as Hill's means of Reuss's and Voigt's bounds, and they give the sound speeds and the Debye temperature. The hydrostatic bulk modulus is a single crystal's, in the limit of zero pressure. The minimum conductivity is Cahill's estimate of what vibrations alone would carry in the same solid fully disordered, at high temperature, and isn't the crystal's.", "An elastically stable crystal can still have unstable vibrations.", "The remaining notes are on the crystal's structure and ground state.", "The gap in r²SCAN is typically 20 to 30% too narrow, by our tests."], "structure": {"cell": {"a": 12.629, "b": 8.854, "c": 5.417, "beta": 105.39}, "sites": [["Cd", "4e", 0, 0.2101, 0.25], ["Al", "8f", 0.1226, 0.4383, 0.7388], ["Al", "8f", 0.1578, 0.0835, 0.8159], ["O", "4e", 0, 0.4712, 0.25], ["O", "8f", 0.1144, 0.0652, 0.0963], ["O", "8f", 0.1162, 0.2504, 0.648], ["O", "8f", 0.1962, 0.4461, 0.0715]], "relaxed_in": "r²SCAN", "starting_structure": "a calculated one from the Materials Project"}, "values": {"bulk_modulus_GPa": 140, "shear_modulus_GPa": 49.8, "young_modulus_GPa": 134, "poisson_ratio": 0.34, "elastically_stable": true, "elastic_constants_GPa": {"C11": 203, "C12": 97.4, "C13": 100, "C22": 234, "C23": 104, "C33": 222, "C44": 62.1, "C55": 50.4, "C66": 34.7, "C15": 13.0, "C25": 5.3, "C35": -26.4, "C46": 11.6}, "density_g_per_cm3": 3.78, "hydrostatic_bulk_modulus_GPa": 140, "bulk_modulus_bounds_GPa": [140, 140], "shear_modulus_bounds_GPa": [46.3, 53.4], "universal_anisotropy_index": 0.77, "bulk_over_shear_modulus": 2.81, "young_moduli_along_x_y_z_GPa": [136, 167, 135], "linear_compressibilities_along_x_y_z_per_TPa": [2.76, 2.1, 2.31], "longitudinal_sound_speed_km_per_s": 7.39, "transverse_sound_speed_km_per_s": 3.63, "mean_sound_speed_km_per_s": 4.08, "debye_temperature_K": 528, "minimum_lattice_thermal_conductivity_W_per_m_K": 1.5}, "ground_state": {"method": "r²SCAN", "program": "dft", "energy_above_hull_meV_per_atom": 20, "magnetic_order": "none"}, "run_times": {"this_property": ["r²SCAN relaxation in a fixed cell for the elastic constants, 8 runs (24 atoms, 75 k-points): from 28 s (4 steps) to 72 s (5 steps) on 4 vCPUs, summing to 6.7 min.", "r²SCAN relaxation in a fixed cell for the elastic constants (24 atoms, 75 k-points, 3 steps): 17 s on 16 vCPUs (AMD EPYC).", "Together these used 31 vCPU-minutes."]}}